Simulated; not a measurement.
{"formula": "ZnSnF6", "space_group": "R-3", "property": "Seebeck coefficient against doping and temperature", "of": {"carriers": "holes"}, "method": {"name": "Boltzmann equation at a constant relaxation time, on r²SCAN's bands with spin–orbit coupling", "program": "The DFT code and BoltzTraP2 26.3.1"}, "notes": ["BoltzTraP2 interpolated the bands from 286 k-points that symmetry leaves distinct, and misses further points near the edges by about 1 meV.", "Each mass is that of one parabolic band with as many holes and the same conductivity or Seebeck coefficient.", "The values without an axis are for grains of all orientations side by side.", "While one sign of carrier conducts, the coefficient depends on how the relaxation time changes with energy, and not on its length. The second set of values has scattering in proportion to the density of states, which in doped crystals missed measurements by more, nearly always falling short, and sometimes had the wrong sign.", "Doping only moves the Fermi level in the static crystal's bands, which is crude at 10²¹ per cm³. Phonon drag and polarons are left out, and whether the crystal can be so doped or so heated isn't calculated.", "The remaining notes are on the crystal's structure and ground state.", "The gap of a halide in r²SCAN is typically 25 to 35% too narrow, by our tests."], "caution": "Some of these results are doubtful; see the notes after them.", "structure": {"cell": {"a": 5.137, "c": 13.936}, "sites": [["Zn", "3a", 0, 0, 0], ["Sn", "3b", 0, 0, 0.5], ["F", "18f", 0.0037, 0.373, 0.2488]], "relaxed_in": "r²SCAN", "starting_structure": "a calculated one from the Materials Project"}, "values": {"net_doping_per_cm3": [1e+18, 1e+19, 1e+20, 1e+21], "seebeck_coefficient_microvolt_per_K": {"300 K": [795, 597, 399, 200], "600 K": [842, 644, 445, 245], "900 K": [864, 665, 467, 267]}, "seebeck_coefficient_with_scattering_by_density_of_states_microvolt_per_K": {"300 K": [777, 579, 381, 186], "600 K": [824, 626, 428, 228], "900 K": [847, 649, 450, 250]}, "seebeck_coefficient_by_axis_microvolt_per_K": {"a": {"300 K": [793, 594, 396, 198], "600 K": [838, 640, 441, 241], "900 K": [860, 662, 463, 264]}, "c": {"300 K": [799, 600, 402, 204], "600 K": [846, 648, 450, 250], "900 K": [868, 669, 471, 271]}}, "conductivity_over_relaxation_time_1e18_per_ohm_m_s": {"300 K": [0.0082, 0.082, 0.82, 8.0], "600 K": [0.0064, 0.064, 0.64, 6.2], "900 K": [0.0048, 0.048, 0.48, 4.6]}, "conductivity_over_relaxation_time_by_axis_1e18_per_ohm_m_s": {"a": {"300 K": [0.0069, 0.069, 0.68, 6.6], "600 K": [0.0052, 0.052, 0.52, 5.0], "900 K": [0.0038, 0.038, 0.38, 3.7]}, "c": {"300 K": [0.011, 0.11, 1.1, 11], "600 K": [0.0088, 0.088, 0.88, 8.5], "900 K": [0.0068, 0.068, 0.67, 6.5]}}, "fermi_level_below_the_valence_band_top_eV": {"300 K": [-0.18, -0.12, -0.06, 0.0], "600 K": [-0.41, -0.3, -0.18, -0.05], "900 K": [-0.66, -0.48, -0.31, -0.12]}, "conductivity_mass_in_electron_masses": {"300 K": [3.4, 3.4, 3.4, 3.5], "600 K": [4.4, 4.4, 4.4, 4.6], "900 K": [5.9, 5.9, 5.9, 6.1]}, "seebeck_mass_in_electron_masses": {"300 K": [10, 10, 10, 9.6], "600 K": [7.4, 7.4, 7.4, 7.0], "900 K": [5.9, 5.9, 5.8, 5.6]}, "highest_power_factor_over_relaxation_time_1e10_W_per_m_K2_s": {"300 K": 32, "600 K": 37, "900 K": 33}, "doping_at_that_power_factor_per_cm3": {"300 K": 1e+21, "600 K": 1e+21, "900 K": 1e+21}, "seebeck_coefficient_at_that_power_factor_microvolt_per_K": {"300 K": 200, "600 K": 245, "900 K": 267}, "gap_of_these_bands_eV": 4.64}, "ground_state": {"method": "r²SCAN", "program": "dft", "energy_above_hull_meV_per_atom": 0, "magnetic_order": "none"}, "notes_on_the_results": {"notes": ["The bands have a gap of 4.64 eV, against a gap of 4.65 eV without spin–orbit coupling.", "Within 0.3 eV of their top, the valence bands have maxima at Γ (one valley, shared by 2 bands).", "The highest power factor is sought among the dopings of 10¹⁷ to 10²¹ per cm³ that give the coefficient the carriers' own sign, and leave the Fermi level within 0.5 eV of the gap. At 300, 600 and 900 K it is still rising at one of those limits."], "on_the_method": {"known_error": "In our only tests with gaps over 1 eV in r²SCAN, on three oxides and TiCoSb, whose gaps reach 2.2 eV, it fell short of all 14 measured coefficients, typically by a third."}}, "run_times": {"this_property": ["r²SCAN+SOC single point with band energies, 3 runs (8 atoms, 98 k-points): from 7 s (bands at 27 k-points) to 14 s (bands at 213 k-points) on 16 vCPUs (AMD EPYC), summing to 30 s.", "BoltzTraP2, band interpolation and Boltzmann transport (8 atoms, 7 bands, 286 irreducible k-points): 9 s on 4 vCPUs (Intel Xeon).", "BoltzTraP2, band interpolation and search for valleys (8 atoms, 7 bands, 286 irreducible k-points): 4 s on 4 vCPUs (Intel Xeon).", "Together these used 8.9 vCPU-minutes."]}}